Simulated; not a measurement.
{"formula": "La4RuPt", "space_group": "C2/c", "property": "Bader charges", "method": {"name": "r²SCAN, with Bader's analysis of the density", "program": "our DFT code", "known_error": "In our tests on over 100 crystals, our DFT code's and VASP's mean charges of an element differed by 0.01 e in the median, and by about 0.3 e at most, in perchlorates, where our DFT code's match a calculation with all the electrons."}, "notes": ["Sites are numbered by element in the order of the structure's list, and are given only where an element's atoms differ by 0.05 e or more.", "A Bader charge is not an oxidation state: in a salt it's usually smaller, and in an alloy it also counts how the atoms share the space.", "Our own script averages the atoms' charges, and gives any maximum of the density on a bond between two like atoms of a non-metal or metalloid to those atoms.", "Electrons between the atoms, as in an electride, count as an atom's unless the density has a maximum there.", "The values leave out spin–orbit coupling."], "caution": "The crystal's structure or ground state is in some doubt; see the notes after the results.", "values": {"mean_charges_e": {"La": 0.98, "Ru": -1.91, "Pt": -2.0}, "charges_of_unlike_sites_e": {"La1": 0.75, "La2": 1.2}, "mean_basin_volumes_Å3": {"La": 30.8, "Ru": 33.2, "Pt": 36.1}}, "structure": {"cell": {"a": 8.694, "b": 15.562, "c": 7.13, "beta": 127.06}, "sites": [["La", "8f", 0.2209, 0.199, 0.2265], ["La", "8f", 0.2492, 0.0497, 0.7418], ["Ru", "4e", 0, 0.0935, 0.25], ["Pt", "4e", 0, 0.5861, 0.25]], "relaxed_in": "r²SCAN", "starting_structure": "a calculated one from the Alexandria database"}, "ground_state": {"method": "r²SCAN", "program": "our DFT code", "energy_above_hull_meV_per_atom": 41, "magnetic_order": "none"}, "notes_on_the_results": {"notes": ["The remaining notes are on the crystal's structure and ground state.", "Started from a learned potential's guess instead, DFT relaxes the crystal into another form, with space group Fddd and 30.59 Å³ per atom, which is 20 meV per atom lower, and which the energy above the hull doesn't count."]}, "run_times": {"this_property": ["Our DFT code, r²SCAN single point with Bader charges (12 atoms, 245 k-points): 36 s on 16 vCPUs (Intel Xeon)."]}}